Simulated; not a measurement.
{"formula": "Ba2NH", "space_group": "R-3m", "property": "point defect", "of": {"defect": "Y on Ba's site"}, "method": {"name": "r²SCAN supercell at one k-point, searched from several starting structures in PBEsol, relaxed in VASP, given its energies by single points in our DFT code, corrected for its size, and set against HSE06's band edges", "program": "VASP 6.6.1 for the supercells' structures, with our DFT code for their energies, our DFT code for the band edges and the permittivity, and pydefect 0.10.1 for the correction", "known_error": "Twenty donors' levels were 0.15 eV from measured ones on average, but the seven deeper than 0.1 eV were 0.4 off and the worst 1.4; formation energies were 0.5 eV off for Schottky and Frenkel pairs, nearly all in halides, and a like calculation of neutral oxygen vacancies was 0.8 eV off. All those tests but the oxygen vacancies' had VASP's energies for the supercells, and not our DFT code's. The cells weren't relaxed again in our DFT code, which would usually change the energies only slightly."}, "notes": ["Charges from +1 to −1 were calculated, in a supercell of 48 atoms whose images lie 10.8 Å apart. There, at one mean-value k-point, away from Γ, VASP relaxed ten defect structures with PBEsol, and then, with r²SCAN, the best at each charge that the defect held. A relaxation stops, often at its first step in the second functional, once it is predicted to gain under 4 meV more in the first or 8 meV in the second, and that gain is counted. One that runs out of steps may have up to 50 meV left. The size correction (after Kumagai and Oba) uses a static permittivity of 15 to 105 by axis.", "Only the nearest neighbours are listed, so longer bonds may be left out.", "The remaining notes are on the crystal's structure and ground state.", "A real form can lie above another if it is made at high pressure or temperature. DFT can also misrank two forms, as r²SCAN puts rutile above anatase, and hcp Co above bcc.", "The gap in r²SCAN is typically 20 to 30% too narrow, by our tests."], "caution": "Some of these results are doubtful; see the notes after them.", "structure": {"cell": {"a": 4.008, "c": 20.714}, "sites": [["Ba", "6c", 0, 0, 0.2609], ["N", "3a", 0, 0, 0], ["H", "3b", 0, 0, 0.5]], "relaxed_in": "r²SCAN", "starting_structure": "a measured one from the Crystallography Open Database"}, "values": {"host_band_gap_eV": 1.98, "stable_charges": [1, 0], "further_charges_may_be_stable": true, "transition_levels": [{"charges": "+1/0", "above_valence_band_eV": 1.98, "below_conduction_band_eV": 0.0, "kind": "shallow donor"}], "formation_energy_with_fermi_level_at_valence_band_top_eV": {"+1": -0.65, "0": 1.33}, "formation_energy_with_fermi_level_in_mid_gap_eV": 0.35, "growth_for_these_energies": {"favours_the_defect": "most", "chemical_potentials_from_elements_at_0_K_eV": {"Y": -2.37, "Ba": -0.11}, "in_equilibrium_with": ["solid BaH₂ from the Materials Project", "solid Ba₂N from the Materials Project", "solid YN from the Materials Project"]}}, "ground_state": {"method": "r²SCAN", "program": "our DFT code", "energy_above_hull_meV_per_atom": 13, "magnetic_order": "none"}, "notes_on_the_results": {"notes": ["Aligned by the mean electrostatic potential, HSE06's valence-band top lies 0.47 eV below r²SCAN's, and its conduction-band bottom 0.20 eV above r²SCAN's, whose gap is 1.31 eV with the supercell's settings. Unless it is said below, a deep level stays put while those edges move, so its depth changes by that edge's shift.", "The formation energies and levels are from single points in our DFT code with r²SCAN, at the same k-point, on the structures that VASP relaxed: the perfect cell's and the defect's at a charge of +1. The elements' energies are our DFT code's too, as the chemical potentials are. The structures, the spins, the orbitals that decide which states count and the band masses are VASP's. So are r²SCAN's own gap and band edges above.", "The level (+1/0) is shallow: no deeper state of its electron was found by a search that began in PBEsol, and a hydrogen-like model with a calculated band mass of 0.86 free-electron masses binds it by under 0.01 eV.", "At a charge of +1, it has 3 N at 2.29 Å and 3 H at 2.76 to 2.79 Å, where Ba had 3 N at 2.76 Å and 3 H at 3.03 Å, and lies 0.3 Å off the site.", "At a charge of −1 the extra electrons spread widely from each of the search's usual starting structures that settled in PBEsol, whose conduction band lies too low. So four distorted starting structures were relaxed again at a k-point where that band lies 0.23 eV higher. None gave a settled structure with those electrons localised in the gap. A DX centre isn't ruled out.", "H₂ and N₂ are taken as no richer than at 1000 K and 1 bar, and all else is at 0 K. With the Fermi level less than 0.65 eV above the valence-band top its energy is below zero, so it would form until it had pushed the Fermi level back.", "The remaining notes are on the crystal's structure and ground state.", "The crystal lies 13 meV per atom above another structure of this formula, one from OQMD in space group P-3m1."]}, "run_times": {"this_property": ["Our DFT code, r²SCAN single point, 2 runs (4 atoms): 6 s (108 k-points) and 7 s (400 k-points) on 4 vCPUs (AMD EPYC).", "Our DFT code, HSE06 single point with band energies (4 atoms, 196 k-points, bands at 5 k-points): 43 s on 16 vCPUs (AMD EPYC).", "Our DFT code, r²SCAN single point with band energies (4 atoms, 196 k-points, bands at 4 k-points): 6 s on 4 vCPUs (AMD EPYC).", "Our DFT code, r²SCAN DFPT Γ-point phonons, permittivity and Born charges with their ground state (4 atoms, 196 k-points, further k-points of its own for the field's response): 27 s on 4 vCPUs (AMD EPYC).", "Our DFT code, r²SCAN DFPT Γ-point phonons with their ground state (4 atoms, 784 k-points): 12 s on 16 vCPUs (AMD EPYC).", "pydefect, finite-size charge corrections, 9 runs: 2 to 3 s each on 4 vCPUs (AMD EPYC), summing to 21 s.", "Our DFT code, r²SCAN single point, 2 runs (48 atoms, 1 k-point): 19 s and 20 s (charged cell) on 4 vCPUs (Intel Xeon).", "Its runs, timed or not, include those on the perfect crystal, and any on an element, but not those behind its hull of competing phases."]}}